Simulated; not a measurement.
{"formula": "Y4GaC2Bi", "space_group": "P-6m2", "property": "Bader charges", "method": {"name": "r²SCAN, with Bader's analysis of the density", "program": "our DFT code", "known_error": "In our tests on over 100 crystals, our DFT code's and VASP's mean charges of an element differed by 0.01 e in the median, and by about 0.3 e at most, in perchlorates, where our DFT code's match a calculation with all the electrons."}, "notes": ["A Bader charge is not an oxidation state: in a salt it's usually smaller, and in an alloy it also counts how the atoms share the space.", "Our own script averages the atoms' charges, and gives any maximum of the density on a bond between two like atoms of a non-metal or metalloid to those atoms.", "Electrons between the atoms, as in an electride, count as an atom's unless the density has a maximum there.", "The values leave out spin–orbit coupling."], "structure": {"cell": {"a": 3.646, "c": 15.42}, "sites": [["Y", "2g", 0, 0, 0.3286], ["Y", "2h", "1/3", "2/3", 0.1543], ["Ga", "1a", 0, 0, 0], ["C", "2i", "2/3", "1/3", 0.2475], ["Bi", "1d", "1/3", "2/3", 0.5]], "relaxed_in": "r²SCAN", "starting_structure": "a calculated one from the Open Quantum Materials Database"}, "values": {"mean_charges_e": {"Y": 1.73, "Ga": -1.32, "C": -2.31, "Bi": -0.98}, "mean_basin_volumes_Å3": {"Y": 15.8, "Ga": 34.6, "C": 20.6, "Bi": 38.3}}, "ground_state": {"method": "r²SCAN", "program": "our DFT code", "energy_above_hull_meV_per_atom": 109, "magnetic_order": "none"}, "run_times": {"this_property": ["Our DFT code, r²SCAN single point with Bader charges (8 atoms, 784 k-points): 38 s on 4 vCPUs (Intel Xeon)."]}}